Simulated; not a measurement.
{"formula": "InGaSn2", "space_group": "P4/mmm", "property": "plasma frequency and Fermi velocity", "method": {"name": "r²SCAN", "program": "The DFT code and BoltzTraP2 26.3.1", "known_error": "In our tests on 28 metals, its plasma frequencies missed the measured ones by 13% in the median and were mostly too high, most of all in the magnets Fe and FeSn, at 1.7 and 2.6 times the measured."}, "notes": ["BoltzTraP2 interpolated the bands from 1210 irreducible k-points. The sums over the Fermi surface are at 300 K, without spin–orbit coupling. The plasma frequency is Drude's, unscreened. All electrons are taken to have one mean free path λ, which isn't calculated. Correlations that make electrons heavier are left out.", "The remaining notes are on the crystal's structure and ground state.", "r²SCAN puts grey tin, the reference for Sn, about 0.1 eV per atom too far below white tin, the metal (against the real difference in Mehl et al., arXiv:2010.07168). So a metal's formation energy can be about 0.1 eV too high for each Sn atom, as our fit to measured intermetallics also finds, with a wide scatter. That changes its energy above the hull only where elemental Sn is a competing phase."], "structure": {"cell": {"a": 4.557, "c": 4.825}, "sites": [["In", "1a", 0, 0, 0], ["Ga", "1c", 0.5, 0.5, 0], ["Sn", "2e", 0, 0.5, 0.5]], "relaxed_in": "r²SCAN", "starting_structure": "a calculated one from the Alexandria database"}, "values": {"plasma_frequency_eV": 9.74, "rms_fermi_velocity_1e5_m_per_s": 14.0, "resistivity_times_mean_free_path_1e-16_ohm_m2": 7.64, "lowest_plasma_frequency_eV": 9.2, "highest_plasma_frequency_eV": 10.0, "resistivity_times_mean_free_path_along_best_axis_1e-16_ohm_m2": 7.37, "resistivity_times_mean_free_path_along_worst_axis_1e-16_ohm_m2": 8.24}, "ground_state": {"method": "r²SCAN", "program": "dft", "energy_above_hull_meV_per_atom": 184, "magnetic_order": "none"}, "notes_on_the_results": {"notes": ["The plasma frequency is 10.00 eV in the ab plane and 9.20 along c, with a root mean square of 9.74. On their own k-mesh, these sums have 0.46 states per eV and atom at the Fermi level.", "The resistivity times λ is 7.37 × 10⁻¹⁶ Ω m² in the ab plane and 8.24 along c, with a harmonic mean of 7.64."]}, "run_times": {"this_property": ["r²SCAN single point with band energies, 6 runs (4 atoms, 432 k-points): from 12 s (bands at 80 k-points) to 21 s (bands at 320 k-points) on 4 vCPUs (Intel Xeon), summing to 98 s.", "r²SCAN single point with band energies (4 atoms, 432 k-points, bands at 1,210 k-points): 6 s on 16 vCPUs (AMD EPYC).", "BoltzTraP2, band interpolation and Boltzmann transport, 4 runs (4 atoms): from 11 s (5 bands, 80 irreducible k-points) to 18 s (6 bands, 1,210 irreducible k-points) on 4 vCPUs (AMD EPYC), summing to 52 s.", "Together these used 12 vCPU-minutes."]}}